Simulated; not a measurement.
{"formula": "Ca3Rh2Ga4", "space_group": "C2/m", "property": "orbital make-up of the electronic states", "method": {"name": "r²SCAN, with Löwdin's projections of the states", "program": "our DFT code", "known_error": "In our tests on 61 crystals, our DFT code and VASP agreed within 0.05 eV on a centre and 1 point on a share nine times in ten, but another choice of orbitals often changes a share by 10 to 60% of itself, and typically moves a centre by 0.1 eV, or by 0.3 for an early metal's d and 0.7 for a metal's p."}, "notes": ["Our DFT code projects the states on free atoms' orbitals, made orthogonal by Löwdin's method, and our own script averages over energy, so counts and shares are approximate.", "A shell's centre is the mean energy of the middle 80% of its filled states, over all its element's atoms, and its marks are the means around their 10% and 90% points. Its count includes its share of the bonds, so a formally empty shell has one too.", "Energies are from the Fermi level, and states are counted down to −12 eV, or −17 for Ga 4s and Ga 4p. A shell may have gaps between its marks, so its centre is a mean and needn't be a level. Weight in a distant band can pull a mark far out, and the centre too.", "Densities of states are of both spins, and are converged to about 5%, except beside narrow peaks and in dips. Those at the Fermi level are averaged over about 0.1 eV, so beside a steep edge they take in its tail.", "The rest of the states lies in shells that aren't named, such as most elements' outer s, or in no orbital, as between the atoms. Most metals' empty p shells aren't projected on, so their neighbours' counts and shares take in part of that weight.", "The empty d shell of Ca is projected on for the shares, and not for the counts.", "The d shell of Ca is wide enough to take in part of the neighbours' states, so its weight at the Fermi level can be too high."], "values": {"filled_shells": {"Rh 4d": {"electrons_per_atom": 8.5, "centre_eV": -2.33, "lower_mark_eV": -3.8, "upper_mark_eV": -1.1}, "Ga 4s": {"electrons_per_atom": 1.3, "centre_eV": -6.27, "lower_mark_eV": -8.0, "upper_mark_eV": -2.4}, "Ga 4p": {"electrons_per_atom": 2.5, "centre_eV": -2.16, "lower_mark_eV": -5.2, "upper_mark_eV": -0.3}}, "states_at_the_fermi_level_per_eV_per_atom": 0.48, "mean_states_per_eV_per_atom_in_ranges_from_the_fermi_level": {"−1.5 to 0 eV": 0.57, "−0.3 to 0 eV": 0.62, "0 to 0.3 eV": 0.41, "0 to 1.5 eV": 0.46}, "shares_at_the_fermi_level_percent": {"Ga 4p": 45, "Rh 4d": 22, "Ca 3d": 21, "Ga 4s": 5, "the rest": 7}, "states_at_the_fermi_level_per_eV_per_atom_of_its_element": {"Ca 3d": 0.3, "Rh 4d": 0.47, "Ga 4s": 0.051, "Ga 4p": 0.49}}, "structure": {"cell": {"a": 10.732, "b": 4.358, "c": 8.336, "beta": 103.97}, "sites": [["Ca", "2a", 0, 0, 0], ["Ca", "4i", 0.3833, 0, 0.3055], ["Rh", "4i", 0.3084, 0, 0.6395], ["Ga", "4i", 0.1065, 0, 0.4127], ["Ga", "4i", 0.2762, 0, 0.9237]], "relaxed_in": "r²SCAN", "starting_structure": "a calculated one from the Alexandria database"}, "ground_state": {"method": "r²SCAN", "program": "our DFT code", "energy_above_hull_meV_per_atom": 48, "magnetic_order": "none"}, "notes_on_the_results": {"notes": ["Within 1.5 eV of the Fermi level the density of states, per eV and atom and averaged over about 0.1 eV, is highest (0.73) at −0.30 eV. Within 1.5 eV of the Fermi level it is lowest (0.39) at +0.20 eV."]}, "run_times": {"this_property": ["Our DFT code, r²SCAN single point with density of states, 2 runs (9 atoms, 405 k-points, 2,048-point k-mesh for the density of states): 44 to 45 s each on 16 vCPUs (AMD EPYC).", "Of these, the runs added for the analysis of the shells (methods run: r²SCAN) used 12 vCPU-minutes.", "Of these, the runs added for the analysis of the Fermi level (methods run: r²SCAN) used 12 vCPU-minutes.", "A calculation may also rest on runs that weren't added for it."]}}